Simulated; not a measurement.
{"formula": "TlAgMoCl6", "space_group": "P2_1", "property": "effective masses", "method": {"name": "r²SCAN+U+rVV10 without spin–orbit coupling or phonons, as the bare bands' conductivity masses, averaged over each edge's carriers at 300 K", "program": "The DFT code and BoltzTraP2 26.3.1", "known_error": "Our tests don't cover masses that fail their checks, or that are from a gap under 0.1 eV."}, "notes": ["These masses can depend strongly on the U, and with the same U two codes differed by a quarter in one of our tests. Real carriers in such a crystal may hop as small polarons, which are left out.", "The remaining notes are on the crystal's structure and ground state.", "r²SCAN+U+rVV10 can choose the wrong magnetic order, or give one to a crystal that really has none.", "With a U, an order of the d orbitals can distort a crystal far more than it really does."], "caution": "Some of these results are doubtful; see the notes after them.", "structure": {"cell": {"a": 6.346, "b": 10.852, "c": 6.701, "beta": 90.28}, "sites": [["Tl", "2a", 0.0107, 0, 0.2377], ["Ag", "2a", 0.4539, 0.85, 0.7135], ["Mo", "2a", 0.4088, 0.6783, 0.2061], ["Cl", "2a", 0.1217, 0.7678, 0.0136], ["Cl", "2a", 0.2039, 0.7191, 0.5088], ["Cl", "2a", 0.2322, 0.4749, 0.1838], ["Cl", "2a", 0.2972, 0.0611, 0.6358], ["Cl", "2a", 0.413, 0.1592, 0.1145], ["Cl", "2a", 0.4212, 0.3719, 0.7209]], "relaxed_in": "r²SCAN+U+rVV10 (U = 2.7 eV on Mo)", "starting_structure": "a calculated one from the Alexandria database"}, "values": {"electron_mass_mₑ": null, "hole_mass_mₑ": null}, "ground_state": {"method": "r²SCAN+U+rVV10", "program": "dft", "energy_above_hull_meV_per_atom": 54, "magnetic_order": "ferrimagnetic"}, "notes_on_the_results": {"notes": ["Carrier masses, by BoltzTraP2 on the DFT code's bands in r²SCAN+U+rVV10 without spin–orbit coupling, whose gap is 0.06 eV. They are averaged over the carriers in all of a band edge's valleys at 300 K, with one relaxation time. Below, k is in the reciprocal axes of the conventional cell. The figures in these notes are only a guide, and aren't given as values.", "Electrons, whose edge lies at a point near k = (0.31, 0, −0.29): 1.81 mₑ along b, 2.24 along [101] and 27.5 at 4° from [10−1], with a harmonic mean of 2.89. Their density-of-states mass, that of one band with both spins which would hold as many carriers as all their valleys do, is 2.58 mₑ. At the edge's own wavevector, the next band of its spin lies 0.30 eV higher. Among the states within 0.1 eV of the edge, that vertical distance falls to about 0.09 eV. The other spin's edge lies about 3.40 eV higher.", "Holes, whose edge lies at a point near k = (0.5, 0.34, −0.5): 2.34 mₑ along b, 2.68 along c and 6.73 along a, with a harmonic mean of 3.16. Their density-of-states mass, that of one band with both spins which would hold as many carriers as all their valleys do, is 3.40 mₑ. At the edge's own wavevector, the next band of its spin lies 0.07 eV lower. Among the states within 0.1 eV of the edge, that vertical distance falls to zero. The other spin's edge lies about 0.33 eV lower.", "With a gap under 0.1 eV the masses are unsure, since a slight error in the levels could close it, or change a light mass greatly.", "The remaining notes are on the crystal's structure and ground state.", "The crystal's relaxation began in space group P312 with 9 atoms in the primitive cell, and didn't keep that symmetry.", "The gap in r²SCAN+U+rVV10 may be too narrow, but a U on Mo or W can also open a gap in a crystal that is really a metal."]}, "run_times": {"this_property": ["r²SCAN+U+rVV10 single point with band energies, 7 runs (18 atoms, 192 k-points, spin-polarised): from 2.1 min (bands at 2 k-points) to 7.1 min (bands at 284 k-points) on 16 vCPUs (Intel Xeon), summing to 32 min.", "BoltzTraP2, band interpolation and Boltzmann transport (18 atoms, 9 bands, 658 irreducible k-points): 26 s on 4 vCPUs (AMD EPYC).", "Together these used 8.7 vCPU-hours."]}}